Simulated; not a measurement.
{"formula": "YSc14Zr", "space_group": "P4/mmm", "property": "magnetic ground state among collinear orders", "method": {"name": "r²SCAN", "program": "dft", "known_error": "On metals with no moment on V to Ni or in an f shell in our tests, it told rightly whether a magnet has a net moment or is an antiferromagnet in 4 of 7, gave moments to 7 of 18 that have no magnetic order, and made weak magnets' moments several times too large. Its competing phases and elements may have used any of our builds. Put on one zero, their energies agreed within 0.13 meV per atom in nine of ten, but about one magnetic run in fifty ended in another state."}, "notes": ["The moments are spins alone, and a site's is that within a sphere whose radius is about 0.4 of its atom's shortest bond.", "A label such as Sc1 counts that element's sites, in the structure's order.", "r²SCAN can give a metal moments that are too large, or that the real one lacks, and can choose the wrong order."], "caution": "Some of these results are doubtful; see the notes after them.", "values": {"magnetic_order": "antiferromagnetic", "kind_of_order_is_decided_in_this_method": true, "net_moment_μB_per_formula_unit": 0.0, "site_moments_μB": {"Sc1": [0.65, -0.65], "Sc2": [0.67, -0.67], "Sc3": [0.66, -0.66], "Sc5": [0.05, -0.05]}, "list_of_orders": [{"order": "the ground state's order", "energy_meV_per_magnetic_atom": -13.4}, {"order": "spins opposed in none of the Sc3–Sc5 pairs at 3.26 Å, all of the Sc4–Sc5 pairs at 3.28 Å, all of the Sc3–Sc4 pairs at 4.48 Å and none of the Sc3–Sc3 pairs at 4.77 Å (0.4 μB on Y and 0.2 to 0.6 μB on Sc)", "energy_meV_per_magnetic_atom": 0}, {"order": "spins opposed in all of the Sc3–Sc5 pairs at 3.26 Å and none of the Sc3–Sc3 pairs at 4.77 Å", "energy_meV_per_magnetic_atom": 12.8}]}, "structure": {"cell": {"a": 6.808, "c": 8.758}, "sites": [["Y", "1a", 0, 0, 0], ["Sc", "1b", 0, 0, 0.5], ["Sc", "1d", 0.5, 0.5, 0.5], ["Sc", "2e", 0, 0.5, 0.5], ["Sc", "2f", 0, 0.5, 0], ["Sc", "8r", 0.2557, 0.2557, 0.249], ["Zr", "1c", 0.5, 0.5, 0]], "relaxed_in": "r²SCAN", "starting_structure": "a calculated one from the Alexandria database"}, "ground_state": {"method": "r²SCAN", "program": "dft", "energy_above_hull_meV_per_atom": 78}, "notes_on_the_results": {"notes": ["By their coarse meshes of k-points, the list's energies can be several meV off.", "Spins are parallel out to 7.61 Å, and opposed in all of the Sc1–Sc1 pairs at 8.76 Å and in all of the Sc2–Sc2 pairs at 8.76 Å. The spins form alternating (001) layers, 8.8 Å apart.", "This is the lowest state found from 54 collinear starts. The list's distances and energies, per magnetic atom, are from rougher runs with fewer k-points, on the structure relaxed from parallel spins. With the two compared states relaxed and with the full k-points, this state lies 24 meV per magnetic atom below the state that parallel spins led to. Some spins of a parallel start turned over by themselves, so there is no relaxed parallel state to compare with. The list leaves out further states, from +27 up. The atoms that count as magnetic here are 2/7 of the Sc."]}}